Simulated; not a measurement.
{"formula": "Ba4AuTe3", "space_group": "Pmmm", "property": "magnetic moments under pressure", "method": {"name": "r²SCAN+rVV10, from cells of slightly less and more volume with the shape and atoms relaxed, at 0 K", "program": "dft", "known_error": "In our tests of r²SCAN on three strongly magnetic metals, the net moment's fall with pressure was within 12% of the measured one in two of them, but three times too small in YFe₂, and in 29 crystals whose d ln m/d ln V was 1 or more, another meta-GGA found no magnetic order in half, and typically differed by a factor of two in the rest."}, "notes": ["The values leave out spin–orbit coupling."], "caution": "The crystal's structure or ground state is in some doubt; see the notes after the results.", "structure": {"cell": {"a": 4.893, "b": 6.953, "c": 9.825}, "sites": [["Ba", "1a", 0, 0, 0], ["Ba", "1c", 0, 0, 0.5], ["Ba", "2t", 0.5, 0.5, 0.2432], ["Au", "1e", 0, 0.5, 0], ["Te", "1g", 0, 0.5, 0.5], ["Te", "2s", 0.5, 0, 0.2493]], "relaxed_in": "r²SCAN+rVV10", "starting_structure": "a calculated one from the Open Quantum Materials Database"}, "values": {"log_moment_slope_with_log_volume": 0.55, "hydrostatic_bulk_modulus_GPa": 30.9}, "ground_state": {"method": "r²SCAN+rVV10", "program": "dft", "energy_above_hull_meV_per_atom": 93, "magnetic_order": "ferromagnetic", "kind_of_order_is_decided_in_this_method": false}, "notes_on_the_results": {"notes": ["With 2% less and more volume (steps of 0.02 in ln V), and the shape and atoms relaxed, in the same magnetic order, the pressure changes by +0.64 and −0.59 GPa, which is a bulk modulus of 30.9 GPa. Each 1% of volume changes a by 0.36%, b by 0.33% and c by 0.31%.", "The integral of the spin density's size, which is 0.11 μB per atom, changes by −1.23% when squeezed and by +0.99% when stretched, so d ln m/d ln V is 0.55. The net moment changes by −0.010 and +0.008 μB per formula unit.", "The remaining notes are on the crystal's structure and ground state.", "The crystal's relaxation began in space group Pm with 8 atoms in the primitive cell, and ended within 0.03 Å of the higher symmetry of space group Pmmm.", "The magnetic order is undecided, since no order with opposed spins was tried. DFT often gives a metal weak moments that the real one lacks, so this one's may not be real."]}, "run_times": {"this_property": ["r²SCAN+rVV10 relaxation in a fixed cell, 7 runs (8 atoms, 240 k-points, spin-polarised): from 53 s (1 step) to 2.1 min (3 steps) on 16 vCPUs (Intel Xeon), summing to 10 min."]}}